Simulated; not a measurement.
{"formula": "Rb2Zn(SeO3)2", "space_group": "R-3m", "property": "relaxed structure and formation energy", "method": {"name": "r²SCAN", "program": "dft", "known_error": "On oxides and halides in our tests, it missed measured formation enthalpies by 0.07 eV per atom and volumes by 1% on average. Its competing phases and elements may have used any of our builds. Put on one zero, their energies agreed within 0.13 meV per atom in nine of ten, but about one magnetic run in fifty ended in another state."}, "notes": ["A learned potential took the relaxation's first steps, and DFT finished it. No distortion of lower symmetry was looked for, except any that an order of spins or orbitals brings, so the crystal may be unstable against one.", "The hull is built from a list of measured and predicted phases of these elements, in the same method. Most of those were relaxed by a learned potential and then loosely by DFT, which in a few left the potential's cell as it was.", "The formation energy is relative to bcc Rb, hcp Zn, trigonal Se and O₂ molecules.", "Our list of phases has no other structure of this formula, so none was compared.", "The gap in r²SCAN is typically 20 to 30% too narrow, by our tests."], "values": {"formation_energy_eV_per_atom": -1.427, "energy_above_hull_meV_per_atom": 0, "cohesive_energy_eV_per_atom": 3.71, "band_gap_eV": 4.81, "gap_is_direct": false, "least_direct_gap_eV": 4.97, "density_g_per_cm3": 4.67, "volume_Å3_per_atom": 15.86, "magnetic_order": "none", "dimensions_of_bonding": 3, "is_polar": false, "nearest_neighbours_Å": {"Se–O": 1.7, "Zn–O": 2.16, "Rb–O": 2.96}, "neighbours": {"Rb": "9 O (3 at 2.96 and 6 at 3.09 Å) and 1 Se at 3.33 Å [3 more Se at 3.81 Å]", "Zn": "6 O at 2.16 Å [ZnO₆ octahedron, angles 84 to 96°]", "Se": "3 O at 1.70 Å and 1 Rb at 3.33 Å", "O": "1 Se at 1.70 Å, 1 Zn at 2.16 Å (Se–O–Zn 116°) and 3 Rb (1 at 2.96 and 2 at 3.09 Å)"}, "shortest_distances_of_other_pairs_Å": {"Rb–Rb": 3.4, "Rb–Zn": 3.8}, "lowest_mixture_of_other_formulas": [{"formula": "Rb2Zn3(SeO3)4", "space_group": "P-1", "share_of_atoms": 0.636, "formation_energy_eV_per_atom": -1.33, "structure_is_by_analogy": true}, {"formula": "Rb2SeO3", "space_group": "C2/m", "share_of_atoms": 0.364, "formation_energy_eV_per_atom": -1.58, "structure_is_by_analogy": true}], "energy_above_that_mixture_meV_per_atom": -6}, "structure": {"cell": {"a": 5.572, "c": 19.463}, "sites": [["Rb", "6c", 0, 0, 0.1952], ["Zn", "3a", 0, 0, 0], ["Se", "6c", 0, 0, 0.3663], ["O", "18h", 0.16, 0.84, 0.5967]], "relaxed_in": "r²SCAN", "before_relaxation": {"source": "a calculated one, made by putting other elements into a structure from the Materials Project or the Crystallography Open Database and relaxing it with the learned potential PET-OMat", "space_group": "R-3m", "cell": {"a": 5.675, "c": 19.783}, "sites": [["Rb", "6c", 0, 0, 0.1962], ["Zn", "3a", 0, 0, 0], ["Se", "6c", 0, 0, 0.3667], ["O", "18h", 0.16, 0.84, 0.5963]]}}, "notes_on_the_results": {"notes": ["Through its 6 O, Zn shares corners with 6 Se. Through its 3 O, Se shares corners with 3 Zn. That count leaves out Rb.", "The relaxed crystal is itself among the listed phases, one built by analogy with a form of Rb₂CdSe₂O₆.", "No moments survive from a start with parallel spins.", "The band gap is indirect, from a point near k = (0.34, 0.34, 0) to Γ. The least direct gap lies at Γ. Here k is in the reciprocal axes of the conventional cell."]}, "run_times": {"relaxation_and_ground_state": ["r²SCAN single point, 2 runs (11 atoms): 11 s (4×4×4 k-mesh, spin-polarised) and 13 s (245 k-points) on 4 vCPUs (Intel Xeon).", "r²SCAN relaxation (11 atoms, 4×4×4 k-mesh, 6 steps): 14 s on 4 vCPUs (Intel Xeon).", "r²SCAN single point with band energies, 2 runs (11 atoms, 4×4×4 k-mesh): 9 s (bands at 11 k-points) and 15 s (bands at 51 k-points) on 4 vCPUs (Intel Xeon).", "Together these used 4.1 vCPU-minutes."]}}